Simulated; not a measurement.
{"material": "TiSe on β-Ga₂O₃(100)", "family": "contacts to zinc oxide and gallium oxide", "design": {"semiconductor": "beta-Ga2O3", "face": "(100)", "contact": "TiSe"}, "name": "TiSe on β-Ga₂O₃(100)", "semiconductor": "beta-Ga2O3", "semiconductor_face": "(100)", "contact": "TiSe", "contact_structure": "relaxed from COD 1538229", "contact_space_group": "Pnma", "spin": "none, so any magnetic order is left out", "terminating_element": null, "segregated_element": null, "method": "Periodic cells of alternating semiconductor and contact, each with two interfaces and its own orientation of the contact, which takes the strain. The learned potential PET-MAD chose each cell's endings and arrangement. The DFT code then relaxed all but the semiconductor's middle in r²SCAN (PAW, 480 eV). A barrier joins r²SCAN's Fermi level to the bulk's HSE06 band edges through the electrostatic potential in that middle. It and the interface energy are means of the cell's two interfaces. The interface energy is against the bulk semiconductor and the strained contact, whose strain energy is the learned potential's, at the chemical potentials given, which are in the middle of any range that is left free, and against the pure element for any added atoms. That with no reservoir has each cell at the potentials that favour it least, of those that the two crystals allow. A relaxation has settled once its forces are under 0.12 eV/Å and the next step promises under 0.03 eV, or once they are under 0.35 eV/Å and two steps have gained under 0.03 eV.", "check_against_measurements": {"summary": "This method failed its comparison with measurements on such contacts. Against published electron barriers of 28 contacts on ZnO and β-Ga₂O₃, it was 0.57 eV off (root mean square), and 0.28 eV too low on average. The difference between two contacts was 0.75 eV off, which is worse than the 0.25 eV of predicting none, as it makes barriers vary with the metal far more than measured ones do. Compounds and interface energies are unchecked. That comparison came before the search was made to favour stoichiometric faces, and a rerun of most of its cases was still worse than predicting none. The calculated gaps of ZnO and β-Ga₂O₃ are only 2.50 and 4.19 eV, against a measured 3.35 (as quoted in Allen's thesis, University of Canterbury, 2008) and 4.88 (as quoted by Mock et al., Physical Review B 96, 245205, 2017), so hole barriers are probably too low. So these values are this method's, and aren't known to be a real contact's.", "properties": {}}, "notes": ["every interface is clean and at 0 K; the search lets the outer 3 to 4 Å of each crystal mix, which for a reactive metal can take up most or all of the contact, as that may be only 11 Å thick", "the search is short and can miss the lowest arrangement, and the barriers have no image lowering or band bending", "the k-mesh is shifted to leave out the zone's centre, so states at a band's very edge aren't sampled; a negative barrier means that the Fermi level lies in the band, and its size is rough", "in choosing the cells, any more or less O than a stoichiometric face has was priced at whichever end of the semiconductor's range of chemical potentials favours it least"], "caution": "Some of these results are doubtful; see the notes after them.", "electron_barrier_eV": 0.13, "hole_barrier_eV": 4.06, "hse06_band_gap_eV": 4.19, "interface_energy_J_per_m2": -2.62, "interface_energy_with_no_reservoir_J_per_m2": -0.45, "values_are": "means over the cells", "cells_without_a_result": 0, "barrier_standard_error_eV": 0.27, "barrier_standard_error_is": "from the 0.27 eV by which such a contact's cells usually scatter", "chemical_potentials_against_the_elements_eV": {"Ga": -2.61, "O": -1.74, "Ti": -1.27, "Se": -1.27}, "cells": [{"contact_face": "(010)", "contact_strains_percent": [-5.9, -6.9], "area_angstrom2": 35.3, "formula": "Ga35O58Se16Ti16", "electron_barrier_eV": 0.13, "hole_barrier_eV": 4.06, "interface_energy_J_per_m2": -2.62, "rough_electron_barriers_at_the_semiconductors_upper_and_lower_faces_from_the_field_in_its_middle_eV": [0.22, 0.04], "k_mesh": [6, 4, 1], "largest_force_eV_per_angstrom": 0.078, "relaxation_settled": true, "thickest_mixed_layer_angstrom": 0.7, "contact_atoms": 32, "contact_atoms_over_3.6_angstrom_from_the_semiconductors": 20, "structure_from_the_learned_potential": {"lattice_angstrom": [[0.0, 5.808, 0.0], [-6.077, 0.0, 0.0], [-1.016, 2.545, 44.727]], "species": ["Ti", "Se", "Se", "Se", "Se", "Ti", "O", "Ti", "O", "Ti", "O", "Ga", "O", "O", "O", "O", "O", "O", "Ga", "Ga", "Ga", "Ga", "O", "O", "O", "O", "Ga", "Ga", "Ga", "Ga", "O", "O", "O", "O", "O", "O", "O", "O", "Ga", "Ga", "Ga", "Ga", "O", "O", "O", "O", "Ga", "Ga", "Ga", "Ga", "O", "O", "O", "O", "O", "O", "O", "O", "Ga", "Ga", "Ga", "Ga", "O", "O", "O", "O", "Ga", "Ga", "Ga", "Ga", "O", "O", "O", "O", "O", "O", "O", "O", "Ga", "Ga", "Ga", "Ga", "O", "O", "O", "O", "Ga", "Ga", "Ga", "Ga", "O", "O", "O", "O", "O", "O", "Ga", "O", "Ga", "Ti", "O", "O", "Ti", "Se", "Se", "Se", "Se", "Ti", "Ti", "Se", "Se", "Ti", "Ti", "Ti", "Se", "Se", "Ti", "Se", "Se", "Ti", "Ti", "Ti", "Se", "Se", "Ti"], "cartesian_positions_angstrom": [[-0.432, 2.444, -17.734], [-4.918, 4.368, -17.67], [-1.95, 0.442, -17.697], [-5.031, 1.307, -15.86], [-1.858, 3.347, -15.834], [0.067, 4.894, -15.233], [-4.593, 4.057, -14.411], [-2.743, 4.613, -13.952], [-1.03, 5.608, -13.81], [-4.523, 2.179, -13.561], [-3.368, 0.581, -13.405], [-1.653, 1.394, -12.936], [-0.113, 2.471, -12.931], [-2.857, 3.043, -12.87], [-1.591, 1.502, -11.046], [-4.527, 1.717, -11.084], [-4.566, 4.293, -10.999], [-1.501, 4.193, -10.909], [-6.044, 3.013, -10.851], [-3.068, 3.054, -10.772], [-4.551, 0.112, -10.098], [-1.515, -0.032, -9.944], [-6.039, 0.101, -9.019], [-3.07, 0.062, -9.012], [0.001, 2.881, -8.932], [-3.043, 2.881, -8.893], [-4.57, 2.93, -7.845], [-1.51, 2.921, -7.853], [-6.067, 5.76, -7.041], [-3.049, 5.752, -7.041], [-1.514, 4.56, -7.058], [-4.562, 4.54, -6.996], [-4.559, 1.344, -6.891], [-1.517, 1.342, -6.902], [-3.034, 0.15, -5.072], [-0.003, 0.152, -5.068], [-3.038, 2.77, -4.931], [0.0, 2.77, -4.931], [-1.519, 1.561, -4.864], [-4.557, 1.561, -4.864], [-3.038, 4.38, -4.054], [0.0, 4.38, -4.054], [-1.519, 4.423, -3.02], [-4.557, 4.423, -3.02], [-1.519, 1.426, -2.931], [-4.557, 1.426, -2.931], [0.0, 1.469, -1.897], [-3.038, 1.469, -1.897], [-1.519, 4.288, -1.087], [-4.557, 4.288, -1.087], [0.0, 3.079, -1.02], [-3.038, 3.079, -1.02], [0.0, 5.69, -0.913], [-3.038, 5.69, -0.913], [-1.519, 4.504, 0.913], [-4.557, 4.504, 0.913], [-1.519, 1.308, 1.02], [-4.557, 1.308, 1.02], [0.0, 0.099, 1.087], [-3.038, 0.099, 1.087], [-1.519, 2.918, 1.897], [-4.557, 2.918, 1.897], [0.0, 2.961, 2.931], [-3.038, 2.961, 2.931], [0.0, 5.772, 3.02], [-3.038, 5.772, 3.02], [-4.557, 0.006, 4.054], [-1.519, 0.006, 4.054], [0.0, 2.826, 4.864], [-3.038, 2.826, 4.864], [-4.557, 1.616, 4.931], [-1.519, 1.616, 4.931], [-4.558, 4.237, 5.072], [-1.519, 4.235, 5.067], [-0.003, 3.047, 6.9], [-3.035, 3.043, 6.898], [-3.034, 5.655, 7.013], [-0.006, 5.641, 7.043], [-4.552, 4.448, 7.036], [-1.527, 4.44, 7.036], [-0.012, 1.466, 7.851], [-3.019, 1.461, 7.859], [-4.558, 1.499, 8.897], [-1.512, 1.494, 8.949], [-4.539, 4.321, 9.004], [-1.543, 4.293, 9.012], [-0.002, 4.389, 9.965], [-3.044, 4.327, 10.058], [-4.55, 1.336, 10.77], [-1.522, 1.366, 10.88], [-0.001, 0.143, 10.97], [-3.028, 0.128, 10.974], [-6.045, 2.836, 11.029], [-3.067, 2.726, 11.065], [-4.666, 1.442, 12.865], [-1.458, 1.845, 12.896], [-6.037, 2.963, 12.965], [-4.371, 3.993, 13.043], [-3.12, 2.584, 13.127], [-4.83, 5.618, 13.872], [-0.487, 4.499, 14.024], [-3.147, 5.79, 14.559], [-1.647, 5.213, 15.384], [-5.891, 1.251, 15.712], [-2.88, 2.977, 15.715], [-0.05, 4.121, 17.546], [-3.044, 5.802, 17.602], [-1.41, 1.898, 17.593], [-4.429, 2.205, 17.65], [-5.892, 1.173, 19.502], [-2.849, 2.94, 19.518], [-4.538, 4.775, 19.463], [-1.473, 5.135, 19.513], [-1.4, 1.871, 21.368], [-3.068, 0.03, 21.391], [-0.032, 4.072, 21.402], [-4.453, 2.216, 21.384], [-5.937, 1.177, 23.296], [-2.878, 2.929, 23.274], [-4.504, 4.838, 23.279], [-1.489, 5.089, 23.337], [-1.447, 1.99, 25.267], [-3.063, 0.002, 25.22], [0.062, 4.085, 25.188], [-4.425, 2.131, 25.186]]}, "structure_relaxed_in_r2scan": {"lattice_angstrom": [[0.0, 5.808, 0.0], [-6.077, 0.0, 0.0], [-0.994, 2.597, 44.62]], "species": ["Ti", "Se", "Se", "Se", "Se", "Ti", "O", "Ti", "O", "Ti", "O", "Ga", "O", "O", "O", "O", "O", "O", "Ga", "Ga", "Ga", "Ga", "O", "O", "O", "O", "Ga", "Ga", "Ga", "Ga", "O", "O", "O", "O", "O", "O", "O", "O", "Ga", "Ga", "Ga", "Ga", "O", "O", "O", "O", "Ga", "Ga", "Ga", "Ga", "O", "O", "O", "O", "O", "O", "O", "O", "Ga", "Ga", "Ga", "Ga", "O", "O", "O", "O", "Ga", "Ga", "Ga", "Ga", "O", "O", "O", "O", "O", "O", "O", "O", "Ga", "Ga", "Ga", "Ga", "O", "O", "O", "O", "Ga", "Ga", "Ga", "Ga", "O", "O", "O", "O", "O", "O", "Ga", "O", "Ga", "Ti", "O", "O", "Ti", "Se", "Se", "Se", "Se", "Ti", "Ti", "Se", "Se", "Ti", "Ti", "Ti", "Se", "Se", "Ti", "Se", "Se", "Ti", "Ti", "Ti", "Se", "Se", "Ti"], "cartesian_positions_angstrom": [[-0.439, 2.434, -17.614], [-4.92, 4.308, -17.653], [-1.905, 0.361, -17.664], [-5.005, 1.265, -15.883], [-1.948, 3.258, -15.793], [-0.0, 4.833, -15.298], [-4.66, 4.101, -14.396], [-2.752, 4.644, -13.974], [-1.097, 5.669, -13.894], [-4.519, 2.228, -13.659], [-3.4, 0.632, -13.396], [-1.671, 1.437, -12.982], [-0.072, 2.444, -12.883], [-2.881, 3.082, -12.835], [-1.601, 1.5, -11.046], [-4.53, 1.714, -10.948], [-4.571, 4.289, -10.935], [-1.491, 4.179, -10.874], [-6.038, 2.985, -10.86], [-3.069, 3.034, -10.784], [-4.555, 0.099, -10.046], [-1.518, -0.027, -9.962], [-6.063, 0.086, -8.977], [-3.052, 0.053, -8.97], [-0.008, 2.892, -8.903], [-3.032, 2.903, -8.87], [-4.568, 2.933, -7.859], [-1.509, 2.932, -7.845], [-6.071, 5.756, -7.037], [-3.045, 5.746, -7.036], [-1.514, 4.549, -6.982], [-4.564, 4.536, -6.967], [-4.558, 1.347, -6.87], [-1.519, 1.345, -6.868], [-3.039, 0.158, -5.04], [0.001, 0.16, -5.037], [-3.038, 2.77, -4.931], [0.0, 2.77, -4.931], [-1.519, 1.561, -4.864], [-4.557, 1.561, -4.864], [-3.038, 4.38, -4.054], [0.0, 4.38, -4.054], [-1.519, 4.423, -3.02], [-4.557, 4.423, -3.02], [-1.519, 1.426, -2.931], [-4.557, 1.426, -2.931], [0.0, 1.469, -1.897], [-3.038, 1.469, -1.897], [-1.519, 4.288, -1.087], [-4.557, 4.288, -1.087], [0.0, 3.079, -1.02], [-3.038, 3.079, -1.02], [0.0, 5.69, -0.913], [-3.038, 5.69, -0.913], [-1.519, 4.504, 0.913], [-4.557, 4.504, 0.913], [-1.519, 1.308, 1.02], [-4.557, 1.308, 1.02], [0.0, 0.099, 1.087], [-3.038, 0.099, 1.087], [-1.519, 2.918, 1.897], [-4.557, 2.918, 1.897], [0.0, 2.961, 2.931], [-3.038, 2.961, 2.931], [0.0, 5.772, 3.02], [-3.038, 5.772, 3.02], [-4.557, 0.006, 4.054], [-1.519, 0.006, 4.054], [0.0, 2.826, 4.864], [-3.038, 2.826, 4.864], [-4.557, 1.616, 4.931], [-1.519, 1.616, 4.931], [-4.557, 4.228, 5.039], [-1.522, 4.226, 5.035], [-0.003, 3.047, 6.866], [-3.036, 3.044, 6.87], [-3.034, 5.665, 6.961], [-0.006, 5.654, 6.973], [-4.553, 4.455, 7.033], [-1.525, 4.446, 7.037], [-0.014, 1.461, 7.846], [-3.024, 1.457, 7.863], [-4.564, 1.49, 8.868], [-1.511, 1.496, 8.914], [-4.547, 4.333, 8.963], [-1.533, 4.309, 8.973], [-0.0, 4.409, 9.962], [-3.046, 4.308, 10.036], [-4.53, 1.363, 10.778], [-1.544, 1.397, 10.885], [-0.004, 0.179, 10.92], [-3.026, 0.119, 10.915], [-6.034, 2.858, 11.004], [-3.073, 2.7, 10.956], [-4.644, 1.413, 12.846], [-1.471, 1.869, 12.844], [-6.016, 2.955, 12.957], [-4.324, 3.941, 13.056], [-3.118, 2.517, 13.334], [-4.827, 5.58, 13.878], [-0.435, 4.473, 14.02], [-3.105, 5.739, 14.529], [-1.623, 5.22, 15.409], [-5.825, 1.2, 15.694], [-2.808, 2.94, 15.739], [-0.062, 4.068, 17.547], [-3.056, 5.782, 17.602], [-1.315, 1.754, 17.588], [-4.425, 2.224, 17.662], [-5.79, 1.125, 19.499], [-2.732, 2.909, 19.474], [-4.533, 4.627, 19.447], [-1.473, 5.208, 19.523], [-1.342, 1.703, 21.354], [-3.14, 0.008, 21.352], [-0.076, 4.02, 21.349], [-4.378, 2.323, 21.331], [-5.808, 1.135, 23.222], [-2.774, 2.915, 23.192], [-4.517, 4.657, 23.216], [-1.462, 5.166, 23.217], [-1.392, 1.929, 25.115], [-3.042, -0.01, 25.127], [0.04, 4.094, 25.129], [-4.399, 2.178, 25.101]]}}], "notes_on_the_results": {"notes": ["in cell 1 one or more of the contact's atoms have at least four O neighbours, as in their oxide, which the mixed layer's thickness can miss; the barrier is that of this reacted interface", "in cell 1 the two interfaces together hold much more O than the semiconductor's formula gives, as the search could add and remove atoms; a real contact with less O to draw on could have another barrier", "at electron barriers under 0.31 eV the Fermi level is inside r²SCAN's own conduction band, whose electrons may hold the barrier up", "a negative interface energy may mean that the two crystals gain by reacting, or may come from where a free chemical potential was put in its range. The barrier is that of the arrangements found, and another search could give a different one", "the search could add or remove atoms at the chemical potentials given, as if from a reservoir, and the interface energy includes what that gained; had the two crystals been their only source, with pure elements left over, the same cells would give −0.45 J/m², or less if those elements reacted in turn", "the valence edge is the highest level on the k-mesh, without spin–orbit coupling, so the gap and the hole barrier may be a little over this method's converged values"]}, "run_times": ["structure search with the learned potential PET-MAD, 2 runs (125 to 227 atoms): 676 to 1,080 s each on 16 vCPUs (AMD EPYC).", "r²SCAN relaxation (125 atoms): 163 s on 16 vCPUs (AMD EPYC).", "r²SCAN single point (125 atoms): 385 s on 16 vCPUs (AMD EPYC)."]}